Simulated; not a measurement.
{"material": "Au(001) on La-ended La₂SiO₅(010) (X1 oxyorthosilicate structure)", "family": "metal films on oxides and halides", "design": {"metal": "Au(001)", "substrate": "La2SiO5(010):La"}, "interface": "Au(001) on La-ended La₂SiO₅(010) (X1 oxyorthosilicate structure)", "metal_structure": "fcc", "model": "A clean film on a clean face, at 0 K. It is strained to a common cell with at least six of its atoms to a layer, and never to a smaller one or a multiple of that, even where the two lattices match, so it usually meets the face at many different sites. The work of adhesion is the work to part them, or twice the metal's surface energy if that is less. The contact angle follows from it by the Young–Dupré equation.", "method": "r²SCAN+rVV10 with PAW at 450 eV, in the DFT code. The learned potential PET-MAD searched for the face's reconstruction and the film's placing, and DFT relaxed the lowest that it found, with the ceramic's lower half held and the film's outer layers rigid. There is no dipole correction. Each material's crystal and surface energy, and an insulator's band edges, were calculated once beforehand, and aren't among this design's timed runs.", "check_against_measurements": {"summary": "The work of adhesion was compared with published wetting, mostly read at second hand (Harding 1970, Ogino 1973, Li 1992, Gladkikh 2015, and others). Nearly all is of liquid drops, whose works were divided by 0.78, the median ratio of the liquids' measured tensions to the calculated surface energies. On 46 pairs, changes were 0.73 J/m² off, against 0.84 for predicting none, but changes of substrate alone were no better than predicting none, and Fe, Co and Ni on silica came out about 1 J/m² too low. So the least change is supported only for a change of metal. A single contact angle, fitted to all pairs, does better, at 0.60. Pairs that reacted in the laboratory were left out, though some are allowed here, such as Ti on MgO. The angle was not scored, and the height and the barrier are unchecked. Three pairs that were found later, on Y₂O₃ and BaTiO₃, were missed by 0.4 to 0.6 J/m², and leave those figures nearly as they are. Only 16 of the listed crystals were compared, so the rest are unchecked, as are films of Sb, Bi and compounds.", "properties": {"work of adhesion": {"bar": "missed, with an error in a change of 0.73 J/m² where at most 0.45 was allowed, and 73% of signs right where 80% were needed", "least_change_taken_as_resolved": "0.8 J/m²"}}, "failed": {"a work of adhesion's change between two substrates": "an error in a change of 0.68 J/m², against a bar of 0.45 and 0.60 for predicting no change"}}, "warnings": ["This face's ending names its highest atoms, or an ionic crystal's highest cation, which needn't make up its whole outer plane."], "work_of_adhesion_J_per_m2": 0.79, "work_to_part_J_per_m2": 0.79, "work_to_part_before_sides_relax_J_per_m2": 1.02, "work_to_part_by_PET_MAD_J_per_m2": 0.45, "given_back_as_sides_relax_J_per_m2": {"film": 0.12, "ceramic": 0.11}, "contact_angle_degrees": 115, "metal_surface_energy_J_per_m2": 1.39, "ceramic_surface_energy_mean_of_both_faces_J_per_m2": 1.41, "first_layer_above_highest_ceramic_atom_angstrom": 2.3, "first_layer_to_nearest_ceramic_atom": {"Au–La": {"least_angstrom": 3.12, "mean_angstrom": 3.51, "film_atoms": 15, "film_atoms_near_the_least": 10, "near_means_within_angstrom": 0.35}, "Au–O": {"least_angstrom": 2.18, "mean_angstrom": 3.15, "film_atoms": 15, "film_atoms_near_the_least": 4, "near_means_within_angstrom": 0.35}, "Au–Si": {"least_angstrom": 4.67, "mean_angstrom": 5.52, "film_atoms": 15, "film_atoms_near_the_least": 4, "near_means_within_angstrom": 0.35}}, "in_the_top_angstrom_of_a_cell_of_the_bare_face": "2 La and 4 O", "area_angstrom2": 123.8, "film_principal_strains": [0.0139, -0.0314], "angle_as_laid_between_film_shortest_in_plane_bond_and_face_shortest_repeat_degrees": 0.0, "k_mesh": [3, 2, 1], "electron_barrier_with_HSE06_edges_eV": 3.23, "ceramic_HSE06_gap_on_its_mesh_eV": 6.28, "barrier_range_over_the_middle_atoms_eV": 0.72, "barrier_definition": "The bulk's HSE06 conduction edge, lined up on the electrostatic potential at the slab's middle atoms, less the slab's r²SCAN+rVV10 Fermi level. The range is the span of those atoms' line-ups. That span is between single sites of a thin, relaxed slab, and isn't the mean's error. In 173 test designs the innermost atoms alone moved the mean by at most about 0.25 eV.", "bulk_HSE06_and_r2SCAN_edges_seconds_on_16_CPUs": 377, "crystals": ["La₂SiO₅ is indexed in P21/c, with a = 9.288 Å, b = 7.463 Å, c = 7.031 Å, β = 108.5°, as DFT relaxed it. It started from the Materials Project's entry mp-5152, which PET-MAD relaxed first."], "structure_relaxed_by_PET_MAD": {"cell_angstrom": [[2.953, 8.806, 0.0], [-14.063, 0.0, 0.0], [0.0, 0.0, 34.218]], "elements": ["La", "La", "O", "O", "O", "O", "La", "La", "O", "O", "O", "O", "La", "La", "O", "O", "O", "O", "La", "La", "Si", "Si", "O", "O", "O", "O", "O", "O", "O", "O", "Si", "Si", "La", "La", "O", "O", "O", "O", "La", "La", "O", "O", "O", "O", "La", "La", "O", "O", "O", "O", "La", "La", "Si", "Si", "O", "O", "O", "O", "O", "O", "O", "O", "Si", "Si", "La", "La", "O", "O", "O", "O", "La", "La", "O", "O", "O", "O", "La", "La", "O", "O", "O", "O", "La", "La", "Si", "Si", "O", "O", "O", "O", "O", "O", "O", "O", "Si", "Si", "La", "La", "O", "O", "O", "O", "La", "La", "O", "O", "O", "O", "La", "La", "O", "O", "O", "O", "La", "La", "Si", "Si", "O", "O", "O", "O", "O", "O", "O", "O", "Si", "Si", "Au", "Au", "Au", "Au", "Au", "Au", "Au", "Au", "Au", "Au", "Au", "Au", "Au", "Au", "Au", "Au", "Au", "Au", "Au", "Au", "Au", "Au", "Au", "Au", "Au", "Au", "Au", "Au", "Au", "Au", "Au", "Au", "Au", "Au", "Au", "Au", "Au", "Au", "Au", "Au", "Au", "Au", "Au", "Au", "Au", "Au", "Au", "Au", "Au", "Au", "Au", "Au", "Au", "Au", "Au", "Au", "Au", "Au", "Au", "Au"], "positions_angstrom": [[-3.856, 4.675, 19.924], [-10.861, 4.792, 19.853], [-1.609, 5.508, 19.733], [-8.657, 5.634, 19.534], [-12.914, 3.605, 20.004], [-6.048, 3.785, 20.019], [-1.684, 7.72, 19.602], [-8.789, 7.825, 19.579], [-2.929, 0.492, 18.715], [-9.915, 0.513, 18.74], [-3.99, 7.14, 19.865], [-11.025, 7.221, 19.678], [1.859, 7.65, 17.849], [-5.163, 7.651, 17.902], [-2.615, 3.206, 18.209], [-9.626, 3.221, 18.151], [-4.916, 5.311, 17.909], [-12.016, 5.293, 17.866], [-0.205, 4.266, 18.354], [-7.275, 4.362, 18.238], [-2.662, 1.671, 17.653], [-9.666, 1.669, 17.649], [-0.36, 6.754, 17.559], [-7.295, 6.824, 17.382], [-2.727, 7.79, 17.288], [-9.714, 7.828, 17.21], [-1.273, 1.274, 16.851], [-8.275, 1.249, 16.859], [-3.805, 1.732, 16.449], [-10.814, 1.688, 16.443], [-1.531, 6.996, 16.443], [-8.547, 7.015, 16.355], [-4.005, 4.189, 16.116], [-11.04, 4.168, 16.111], [0.765, 3.326, 16.068], [-6.257, 3.34, 16.051], [-1.928, 5.497, 15.942], [-8.955, 5.486, 15.946], [-6.042, 0.973, 15.758], [-13.076, 0.973, 15.739], [2.218, 7.983, 15.104], [-4.805, 7.972, 15.115], [-1.171, 7.944, 15.183], [-8.252, 7.906, 15.035], [-2.537, 0.97, 14.382], [-9.565, 0.96, 14.367], [-5.179, 5.441, 14.251], [-12.211, 5.443, 14.257], [-2.7, 3.334, 14.196], [-9.73, 3.326, 14.19], [-0.478, 4.309, 14.311], [-7.51, 4.309, 14.296], [2.03, 7.01, 13.831], [-4.993, 7.009, 13.834], [-0.333, 1.794, 13.759], [-7.359, 1.792, 13.764], [-4.89, 1.166, 13.52], [-11.915, 1.185, 13.515], [0.783, 7.569, 12.931], [-6.227, 7.575, 12.921], [-3.749, 6.984, 12.759], [-10.795, 6.985, 12.75], [-6.136, 1.774, 12.667], [-13.168, 1.774, 12.667], [-3.652, 4.519, 12.341], [-10.683, 4.519, 12.341], [-1.386, 5.406, 12.32], [-8.417, 5.406, 12.32], [1.079, 3.354, 12.268], [-5.952, 3.354, 12.268], [-1.549, 7.832, 12.122], [-8.58, 7.832, 12.122], [-2.99, 0.889, 11.376], [-10.022, 0.889, 11.376], [-6.418, 0.857, 11.379], [-13.449, 0.857, 11.379], [1.971, 7.651, 10.564], [-5.06, 7.651, 10.564], [-2.279, 3.325, 10.448], [-9.311, 3.325, 10.448], [-4.884, 5.282, 10.501], [-11.915, 5.282, 10.501], [-0.143, 4.609, 10.467], [-7.174, 4.609, 10.467], [-2.63, 1.766, 10.079], [-9.661, 1.766, 10.079], [-0.251, 7.083, 9.864], [-7.282, 7.083, 9.864], [-2.692, 7.59, 10.015], [-9.723, 7.59, 10.015], [-1.452, 0.983, 9.232], [-8.483, 0.983, 9.232], [-3.824, 1.915, 8.947], [-10.855, 1.915, 8.947], [-1.599, 7.104, 8.93], [-8.63, 7.104, 8.93], [-3.837, 4.381, 8.369], [-10.868, 4.381, 8.369], [0.756, 3.578, 8.479], [-6.275, 3.578, 8.479], [-1.644, 5.584, 8.367], [-8.675, 5.584, 8.367], [-6.09, 1.282, 8.968], [-13.122, 1.282, 8.968], [-11.491, 6.842, 8.183], [-4.46, 6.842, 8.183], [-1.712, 8.224, 7.728], [-8.743, 8.224, 7.728], [-2.443, 0.858, 6.802], [-9.475, 0.858, 6.802], [-4.929, 5.086, 6.354], [-11.961, 5.086, 6.354], [-2.054, 3.192, 6.811], [-9.086, 3.192, 6.811], [-0.308, 4.484, 6.644], [-7.34, 4.484, 6.644], [-11.773, 6.706, 6.583], [-4.742, 6.706, 6.583], [0.258, 0.803, 6.786], [-6.774, 0.803, 6.786], [-4.415, 0.568, 5.5], [-11.446, 0.568, 5.5], [0.946, 7.459, 6.141], [-6.086, 7.459, 6.141], [-3.341, 7.233, 5.8], [-10.372, 7.233, 5.8], [-2.617, 8.622, 6.276], [-9.649, 8.622, 6.276], [-1.528, 3.182, 22.409], [-1.551, 0.283, 22.394], [1.422, 6.224, 22.473], [-4.3, 3.061, 22.593], [-4.408, 0.249, 22.472], [-1.416, 6.125, 22.472], [-6.985, 3.888, 22.022], [-7.131, 1.147, 22.273], [-4.211, 7.201, 22.11], [-9.759, 3.323, 22.474], [-9.92, 0.555, 22.319], [-7.007, 6.61, 22.338], [1.304, 3.187, 22.173], [-12.762, 0.328, 22.428], [-9.795, 6.271, 22.569], [0.009, 4.657, 24.483], [-0.065, 1.814, 24.494], [-0.127, -1.1, 24.57], [-2.841, 4.719, 24.491], [-2.865, 1.723, 24.592], [-2.955, -1.191, 24.553], [-5.574, 4.87, 24.402], [-5.736, 1.818, 24.629], [-5.775, -1.19, 24.533], [-8.312, 4.742, 24.461], [-8.541, 1.838, 24.603], [-8.518, -1.05, 24.492], [-11.241, 4.737, 24.536], [-11.368, 1.905, 24.45], [-11.331, -1.039, 24.596], [-1.452, 3.265, 26.668], [-1.499, 0.33, 26.668], [1.407, 6.2, 26.668], [-4.265, 3.265, 26.668], [-4.311, 0.33, 26.668], [-1.406, 6.2, 26.668], [-7.077, 3.265, 26.668], [-7.124, 0.33, 26.668], [-4.218, 6.2, 26.668], [-9.89, 3.265, 26.668], [-9.936, 0.33, 26.668], [-7.03, 6.2, 26.668], [1.36, 3.265, 26.668], [-12.749, 0.33, 26.668], [-9.843, 6.2, 26.668], [-0.022, 4.732, 28.718], [-0.069, 1.797, 28.718], [-0.116, -1.138, 28.718], [-2.835, 4.732, 28.718], [-2.882, 1.797, 28.718], [-2.928, -1.138, 28.718], [-5.648, 4.732, 28.718], [-5.694, 1.797, 28.718], [-5.741, -1.138, 28.718], [-8.46, 4.732, 28.718], [-8.507, 1.797, 28.718], [-8.554, -1.138, 28.718], [-11.273, 4.732, 28.718], [-11.319, 1.797, 28.718], [-11.366, -1.138, 28.718]]}, "structure_relaxed_by_DFT": {"cell_angstrom": [[2.953, 8.806, 0.0], [-14.063, 0.0, 0.0], [0.0, 0.0, 34.218]], "elements": ["La", "La", "O", "O", "O", "O", "La", "La", "O", "O", "O", "O", "La", "La", "O", "O", "O", "O", "La", "La", "Si", "Si", "O", "O", "O", "O", "O", "O", "O", "O", "Si", "Si", "La", "La", "O", "O", "O", "O", "La", "La", "O", "O", "O", "O", "La", "La", "O", "O", "O", "O", "La", "La", "Si", "Si", "O", "O", "O", "O", "O", "O", "O", "O", "Si", "Si", "La", "La", "O", "O", "O", "O", "La", "La", "O", "O", "O", "O", "La", "La", "O", "O", "O", "O", "La", "La", "Si", "Si", "O", "O", "O", "O", "O", "O", "O", "O", "Si", "Si", "La", "La", "O", "O", "O", "O", "La", "La", "O", "O", "O", "O", "La", "La", "O", "O", "O", "O", "La", "La", "Si", "Si", "O", "O", "O", "O", "O", "O", "O", "O", "Si", "Si", "Au", "Au", "Au", "Au", "Au", "Au", "Au", "Au", "Au", "Au", "Au", "Au", "Au", "Au", "Au", "Au", "Au", "Au", "Au", "Au", "Au", "Au", "Au", "Au", "Au", "Au", "Au", "Au", "Au", "Au", "Au", "Au", "Au", "Au", "Au", "Au", "Au", "Au", "Au", "Au", "Au", "Au", "Au", "Au", "Au", "Au", "Au", "Au", "Au", "Au", "Au", "Au", "Au", "Au", "Au", "Au", "Au", "Au", "Au", "Au"], "positions_angstrom": [[-3.842, 4.732, 19.871], [-10.839, 4.791, 19.771], [-1.538, 5.569, 19.83], [-8.642, 5.615, 19.519], [-12.879, 3.578, 19.915], [-5.976, 3.766, 19.938], [-1.659, 7.783, 19.523], [-8.775, 7.806, 19.5], [-2.895, 0.529, 18.732], [-9.91, 0.529, 18.73], [-3.954, 7.186, 19.807], [-11.006, 7.217, 19.636], [1.855, 7.659, 17.792], [-5.181, 7.676, 17.852], [-2.589, 3.239, 18.2], [-9.618, 3.234, 18.124], [-4.918, 5.344, 17.874], [-12.032, 5.314, 17.82], [-0.188, 4.291, 18.287], [-7.26, 4.362, 18.169], [-2.632, 1.694, 17.651], [-9.656, 1.677, 17.629], [-0.377, 6.78, 17.544], [-7.316, 6.835, 17.371], [-2.728, 7.81, 17.247], [-9.723, 7.824, 17.168], [-1.242, 1.291, 16.861], [-8.253, 1.262, 16.862], [-3.785, 1.729, 16.458], [-10.801, 1.681, 16.425], [-1.535, 7.002, 16.402], [-8.551, 7.01, 16.313], [-3.996, 4.18, 16.096], [-11.035, 4.152, 16.081], [0.763, 3.33, 16.08], [-6.253, 3.342, 16.057], [-1.908, 5.482, 15.952], [-8.936, 5.467, 15.939], [-6.038, 0.98, 15.736], [-13.071, 0.978, 15.722], [2.191, 7.978, 15.124], [-4.832, 7.969, 15.135], [-1.18, 7.935, 15.135], [-8.259, 7.898, 14.996], [-2.533, 0.971, 14.358], [-9.561, 0.959, 14.334], [-5.188, 5.433, 14.262], [-12.224, 5.437, 14.266], [-2.699, 3.34, 14.19], [-9.729, 3.331, 14.175], [-0.471, 4.305, 14.281], [-7.501, 4.305, 14.261], [2.024, 7.007, 13.838], [-4.997, 7.005, 13.843], [-0.33, 1.797, 13.764], [-7.356, 1.795, 13.768], [-4.888, 1.17, 13.522], [-11.914, 1.188, 13.517], [0.785, 7.574, 12.933], [-6.224, 7.574, 12.921], [-3.74, 6.983, 12.787], [-10.788, 6.984, 12.775], [-6.136, 1.774, 12.667], [-13.168, 1.774, 12.667], [-3.652, 4.519, 12.341], [-10.683, 4.519, 12.341], [-1.386, 5.406, 12.32], [-8.417, 5.406, 12.32], [1.079, 3.354, 12.268], [-5.952, 3.354, 12.268], [-1.549, 7.832, 12.122], [-8.58, 7.832, 12.122], [-2.99, 0.889, 11.376], [-10.022, 0.889, 11.376], [-6.418, 0.857, 11.379], [-13.449, 0.857, 11.379], [1.971, 7.651, 10.564], [-5.06, 7.651, 10.564], [-2.279, 3.325, 10.448], [-9.311, 3.325, 10.448], [-4.884, 5.282, 10.501], [-11.915, 5.282, 10.501], [-0.143, 4.609, 10.467], [-7.174, 4.609, 10.467], [-2.63, 1.766, 10.079], [-9.661, 1.766, 10.079], [-0.251, 7.083, 9.864], [-7.282, 7.083, 9.864], [-2.692, 7.59, 10.015], [-9.723, 7.59, 10.015], [-1.452, 0.983, 9.232], [-8.483, 0.983, 9.232], [-3.824, 1.915, 8.947], [-10.855, 1.915, 8.947], [-1.599, 7.104, 8.93], [-8.63, 7.104, 8.93], [-3.837, 4.381, 8.369], [-10.868, 4.381, 8.369], [0.756, 3.578, 8.479], [-6.275, 3.578, 8.479], [-1.644, 5.584, 8.367], [-8.675, 5.584, 8.367], [-6.09, 1.282, 8.968], [-13.122, 1.282, 8.968], [-11.491, 6.842, 8.183], [-4.46, 6.842, 8.183], [-1.712, 8.224, 7.728], [-8.743, 8.224, 7.728], [-2.443, 0.858, 6.802], [-9.475, 0.858, 6.802], [-4.929, 5.086, 6.354], [-11.961, 5.086, 6.354], [-2.054, 3.192, 6.811], [-9.086, 3.192, 6.811], [-0.308, 4.484, 6.644], [-7.34, 4.484, 6.644], [-11.773, 6.706, 6.583], [-4.742, 6.706, 6.583], [0.258, 0.803, 6.786], [-6.774, 0.803, 6.786], [-4.415, 0.568, 5.5], [-11.446, 0.568, 5.5], [0.946, 7.459, 6.141], [-6.086, 7.459, 6.141], [-3.341, 7.233, 5.8], [-10.372, 7.233, 5.8], [-2.617, 8.622, 6.276], [-9.649, 8.622, 6.276], [-1.573, 3.11, 22.27], [-1.514, 0.257, 22.305], [1.483, 6.198, 22.37], [-4.333, 2.968, 22.458], [-4.38, 0.182, 22.392], [-1.366, 6.027, 22.282], [-6.966, 3.981, 21.888], [-7.031, 1.268, 22.079], [-4.287, 7.353, 21.965], [-9.697, 3.322, 22.369], [-9.815, 0.582, 22.166], [-6.997, 6.669, 22.182], [1.248, 3.103, 22.037], [-12.68, 0.275, 22.348], [-9.746, 6.234, 22.472], [0.034, 4.629, 24.331], [-0.015, 1.798, 24.323], [-0.097, -1.123, 24.428], [-2.81, 4.67, 24.321], [-2.826, 1.7, 24.449], [-2.936, -1.243, 24.385], [-5.532, 4.829, 24.241], [-5.701, 1.737, 24.498], [-5.745, -1.287, 24.342], [-8.271, 4.708, 24.344], [-8.487, 1.786, 24.437], [-8.489, -1.105, 24.37], [-11.214, 4.702, 24.378], [-11.308, 1.875, 24.298], [-11.29, -1.085, 24.454], [-1.411, 3.232, 26.462], [-1.457, 0.296, 26.462], [1.448, 6.167, 26.462], [-4.223, 3.232, 26.462], [-4.27, 0.296, 26.462], [-1.364, 6.167, 26.462], [-7.036, 3.232, 26.462], [-7.082, 0.296, 26.462], [-4.176, 6.167, 26.462], [-9.848, 3.232, 26.462], [-9.895, 0.296, 26.462], [-6.989, 6.167, 26.462], [1.402, 3.232, 26.462], [-12.708, 0.296, 26.462], [-9.802, 6.167, 26.462], [0.019, 4.7, 28.512], [-0.028, 1.764, 28.512], [-0.074, -1.171, 28.512], [-2.794, 4.7, 28.512], [-2.84, 1.764, 28.512], [-2.887, -1.171, 28.512], [-5.606, 4.7, 28.512], [-5.653, 1.764, 28.512], [-5.7, -1.171, 28.512], [-8.419, 4.7, 28.512], [-8.465, 1.764, 28.512], [-8.512, -1.171, 28.512], [-11.231, 4.7, 28.512], [-11.278, 1.764, 28.512], [-11.324, -1.171, 28.512]]}, "run_times": ["search of a film's placings with PET-MAD (188 atoms): 175 s on 16 vCPUs (AMD EPYC).", "r²SCAN+rVV10 relaxation of a slab, 5 runs (60 to 188 atoms): 67 to 1,815 s each on 16 vCPUs (AMD EPYC, Intel Xeon).", "r²SCAN+rVV10 levels of a slab (188 atoms): 227 s on 16 vCPUs (AMD EPYC)."]}